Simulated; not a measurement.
{"material": "amorphous SiO₂/largely crystalline HfO₂ with an oxide layer of 75% Lu and 25% W", "family": "dipole layers between amorphous silica and largely crystalline hafnia", "design": {"dopant": "W", "codopant": "Lu", "share": 75}, "added_cations_1e14_per_cm2": {"Lu": 5.44, "W": 1.81}, "method": "Learned potentials made this structure. NEP89 quenched the two films, and PET-MAD relaxed them, and then, with every mass set to 25 u, melted the middle of the stack at 5000 K, held it at 3200 K for 4.5 ps, cooled it to 1400 K in 9 ps and then to 100 K, and relaxed it. r²SCAN at 500 eV (PAW, Γ point, dipole correction) then relaxed it for up to 12 steps, towards 0.12 eV/Å. Atoms tagged 0 stayed where the potentials put them, and those tagged 2 moved as one body. The undoped stacks' and crystalline oxides' values were calculated beforehand in the DFT code, with the same PAW files. A threshold shift is the vacuum step of a blank, which is the same stack with a layer of HfO₂, less this stack's.", "check_against_measurements": "This method missed its check: for six elements, differences between mean shifts were 0.32 V off, where 0.25 was allowed and predicting no change gives 0.44. That supports a large change's direction, and not its size. The other quantities are unchecked. No measured shift was compared for Lu. No measured shift was compared for W.", "limits": "There is no silicon channel, gate metal or fixed charge, and the layer was put at the interface by hand. The potentials have no explicit long-range electrostatics. PET-MAD's energies favour large dipoles more than r²SCAN's do, so it probably exaggerates differences between layers. The slab's free faces can set its gap. The melt's height is fixed by an assumed volume for each oxide, which the added thickness mostly repeats.", "note": "This is one small glass. Its step scatters from glass to glass by 0.6 to 1.2 V, depending on the layer, so only the mean of many is a prediction. A state's shares are as the DFT code divides it among the atoms, and another division would give other shares.", "zero_of_the_shifts": "The blank only adds HfO₂ to HfO₂, which should shift nothing, yet its vacuum step lies 0.26 ± 0.05 V from that of the stack with no layer, for an unknown cause. So the zero of these shifts is unsure by about that much, and those from the blank were mostly more negative than the measured ones. This layer's mean shift is negative from the blank and positive from the stack with no layer, so the calculation doesn't show which way it moves a threshold.", "threshold_shift_of_all_cells_V": {"mean": -0.104, "standard_error": 0.07, "cells": 127, "mean_from_the_stack_with_no_layer": 0.164}, "r2SCAN": {"vacuum_step_hafnia_less_silica_eV": -2.192, "slab_gap_eV": 2.15, "highest_filled_state_shares": {"O": 0.9, "Si": 0.03, "Hf": 0.0, "Lu": 0.06, "W": 0.0}, "lowest_empty_state_shares": {"O": 0.38, "Si": 0.0, "Hf": 0.04, "Lu": 0.0, "W": 0.58}, "threshold_shift_V": 0.823, "largest_force_left_eV_per_angstrom": 0.756, "dopants": {"Lu": {"effective_coordination_number": 5.93, "oxygen_bond_angstrom": 2.244, "share_of_its_oxygens_on_Si": 0.43, "share_of_its_oxygens_on_Hf": 0.6}, "W": {"effective_coordination_number": 5.29, "oxygen_bond_angstrom": 1.885, "share_of_its_oxygens_on_Si": 0.0, "share_of_its_oxygens_on_Hf": 0.73}}, "Si_O_Si_bridges": 41, "oxygens_on_one_Si": 13, "O_O_bonds": 0}, "structure_from_the_learned_potentials": {"cell_angstrom": [10.5, 10.5, 29.0], "elements": "O O Si O O O O Si Si O O Si O O O Si O O Si Si Si O O Si O O O Si O O Si Si O O O O O Si Si O O O Si Si O O Si O O Si O O O O O O O O O Si O Si Si O O O O Si Si O O Si Hf O O O Hf Hf O O O Hf O Hf O Hf Hf O O Hf Hf O O O O Hf O O O O Hf Hf O Hf Hf O O O O O O O O O Hf Hf Hf Hf O O O O O Hf O O Hf O O O O Hf O O O Hf Hf O O O Hf O O O O Lu Lu O W O O O O O O Lu O O W Lu O Lu O O O O Lu", "tags": "10001011101011000110110111110011001110110101000100010101111001010000100011221212111121222222212221121212211211221112122212211111111212221122122111111111111111111111111", "positions_angstrom": [[9.181, 1.396, 11.16], [0.514, 7.755, 7.823], [7.578, 5.099, 5.861], [5.448, 2.96, 7.216], [0.843, 0.419, 12.219], [6.96, 9.418, 5.644], [0.714, 7.473, 15.116], [8.87, 4.693, 9.966], [3.481, 0.056, 9.256], [1.35, 4.02, 5.277], [0.457, 4.898, 14.812], [0.034, 3.964, 6.261], [0.976, 1.761, 9.984], [5.848, 10.346, 13.103], [3.249, 5.728, 5.507], [6.077, 6.374, 8.115], [7.47, 6.648, 5.288], [9.368, 5.951, 9.028], [9.87, 1.8, 9.726], [3.808, 7.034, 6.271], [5.742, 4.789, 10.398], [9.419, 3.292, 9.32], [5.039, 7.69, 5.442], [9.746, 0.556, 12.46], [0.95, 6.481, 12.619], [7.609, 9.281, 9.975], [4.734, 3.858, 9.448], [4.582, 2.799, 16.292], [6.71, 7.757, 7.548], [0.316, 5.029, 7.453], [6.381, 10.225, 9.47], [5.65, 1.04, 12.116], [4.504, 6.445, 7.645], [2.979, 3.756, 7.348], [7.327, 4.317, 10.349], [3.045, 0.402, 10.796], [9.69, 5.073, 11.34], [4.164, 3.02, 8.172], [1.222, 6.218, 14.23], [8.251, 6.975, 14.623], [4.05, 3.232, 5.024], [1.234, 6.25, 9.946], [5.555, 2.891, 5.609], [1.842, 1.411, 11.354], [9.461, 0.794, 8.455], [3.743, 1.508, 8.581], [9.966, 0.881, 6.926], [5.021, 4.956, 11.782], [0.534, 10.145, 6.613], [2.902, 4.169, 5.757], [2.411, 9.718, 8.352], [5.966, 6.254, 9.683], [6.595, 4.036, 5.097], [4.365, 3.858, 15.161], [0.008, 2.388, 6.649], [6.21, 0.913, 10.618], [8.83, 9.691, 12.408], [0.497, 2.011, 16.451], [4.845, 9.651, 9.364], [0.559, 6.25, 8.464], [9.084, 4.483, 5.696], [8.342, 8.534, 11.269], [1.488, 8.949, 7.267], [9.753, 7.77, 10.968], [8.576, 0.774, 6.116], [6.12, 1.372, 5.434], [6.996, 5.216, 7.397], [7.029, 0.372, 6.37], [0.133, 6.405, 11.24], [2.605, 8.134, 6.381], [6.599, 0.377, 7.994], [6.583, 7.89, 5.924], [1.747, 8.863, 18.098], [2.952, 8.79, 20.044], [6.529, 5.497, 23.968], [1.61, 0.249, 22.162], [4.392, 3.561, 19.757], [2.721, 8.996, 22.443], [7.744, 3.691, 18.528], [9.387, 3.748, 21.963], [5.471, 5.329, 19.736], [1.715, 2.077, 17.952], [2.847, 6.03, 14.345], [9.348, 3.67, 19.795], [4.087, 1.999, 23.932], [4.319, 7.197, 19.832], [0.135, 0.246, 23.549], [4.14, 0.25, 21.968], [9.336, 1.999, 23.923], [2.724, 1.999, 22.452], [7.971, 5.497, 22.44], [9.334, 5.502, 23.919], [6.531, 8.992, 23.968], [5.413, 10.42, 18.082], [1.278, 1.997, 23.976], [5.386, 0.244, 23.552], [4.138, 3.746, 21.968], [0.456, 6.994, 18.225], [5.137, 3.349, 17.772], [6.857, 3.745, 22.161], [7.059, 5.714, 18.345], [5.384, 7.244, 23.546], [3.292, 1.824, 16.572], [5.385, 3.745, 23.553], [7.973, 1.996, 22.445], [8.349, 5.574, 20.164], [0.156, 1.909, 19.364], [1.608, 3.747, 22.162], [2.498, 0.256, 18.482], [5.448, 9.044, 20.287], [9.385, 7.246, 21.956], [6.857, 0.246, 22.158], [2.921, 5.501, 20.334], [8.04, 0.2, 18.457], [6.817, 1.885, 17.906], [0.132, 3.747, 23.551], [6.807, 9.05, 18.847], [2.721, 5.499, 22.446], [1.277, 5.5, 23.97], [9.389, 0.251, 21.961], [0.225, 4.285, 18.139], [4.135, 7.244, 21.962], [6.53, 1.993, 23.972], [4.161, 0.247, 19.824], [5.542, 1.87, 19.776], [8.345, 2.006, 20.392], [9.505, 0.298, 19.873], [8.237, 7.533, 18.338], [7.853, 4.062, 14.585], [2.359, 2.675, 12.16], [0.204, 9.126, 19.759], [0.132, 7.246, 23.543], [5.103, 2.363, 12.668], [1.604, 7.247, 22.151], [4.087, 8.995, 23.918], [7.971, 8.996, 22.438], [9.543, 0.522, 15.886], [5.679, 7.429, 18.335], [6.855, 7.246, 22.15], [1.279, 8.994, 23.968], [9.619, 7.387, 19.873], [9.336, 8.998, 23.913], [4.086, 5.5, 23.923], [3.032, 2.021, 20.288], [2.876, 6.689, 18.22], [4.236, 6.88, 15.724], [4.466, 10.274, 16.157], [5.776, 1.655, 16.118], [1.566, 5.47, 18.886], [9.549, 1.1, 13.98], [8.229, 8.982, 20.379], [0.189, 9.656, 17.057], [2.642, 3.921, 18.45], [0.412, 5.576, 20.293], [8.502, 5.552, 16.724], [3.774, 3.997, 13.08], [8.387, 1.97, 16.59], [5.751, 6.171, 14.145], [7.157, 5.607, 15.075], [7.035, 8.772, 13.906], [8.399, 9.424, 15.587], [9.539, 7.684, 16.26], [3.088, 8.731, 16.654], [7.264, 7.734, 12.097], [5.414, 8.614, 15.339], [5.984, 5.651, 16.591], [9.665, 3.809, 15.952]]}, "structure_after_r2SCAN": {"cell_angstrom": [10.5, 10.5, 29.0], "elements": "O O Si O O O O Si Si O O Si O O O Si O O Si Si Si O O Si O O O Si O O Si Si O O O O O Si Si O O O Si Si O O Si O O Si O O O O O O O O O Si O Si Si O O O O Si Si O O Si Hf O O O Hf Hf O O O Hf O Hf O Hf Hf O O Hf Hf O O O O Hf O O O O Hf Hf O Hf Hf O O O O O O O O O Hf Hf Hf Hf O O O O O Hf O O Hf O O O O Hf O O O Hf Hf O O O Hf O O O O Lu Lu O W O O O O O O Lu O O W Lu O Lu O O O O Lu", "tags": "10001011101011000110110111110011001110110101000100010101111001010000100011221212111121222222212221121212211211221112122212211111111212221122122111111111111111111111111", "positions_angstrom": [[9.212, 1.437, 11.072], [0.514, 7.755, 7.823], [7.578, 5.099, 5.861], [5.448, 2.96, 7.216], [0.783, 0.193, 12.047], [6.96, 9.418, 5.644], [1.299, 7.198, 15.182], [8.982, 4.702, 9.956], [3.521, 0.022, 9.198], [1.35, 4.02, 5.277], [0.832, 4.683, 14.461], [0.034, 3.964, 6.261], [1.039, 1.608, 9.867], [5.625, 9.771, 13.15], [3.249, 5.728, 5.507], [6.077, 6.374, 8.115], [7.47, 6.648, 5.288], [9.406, 5.991, 9.031], [9.941, 1.804, 9.662], [3.808, 7.034, 6.271], [5.861, 4.674, 10.348], [9.628, 3.342, 9.317], [5.039, 7.69, 5.442], [9.694, 0.457, 12.278], [1.081, 6.576, 12.563], [7.741, 9.2, 9.687], [4.746, 3.808, 9.462], [4.773, 2.376, 15.717], [6.71, 7.757, 7.548], [0.316, 5.029, 7.453], [6.411, 10.082, 9.387], [5.437, 0.517, 12.161], [4.504, 6.445, 7.645], [2.979, 3.756, 7.348], [7.447, 4.257, 10.225], [3.109, 0.278, 10.774], [9.785, 5.136, 11.331], [4.164, 3.02, 8.172], [1.609, 6.041, 14.034], [8.761, 6.472, 13.919], [4.05, 3.232, 5.024], [1.331, 6.186, 9.889], [5.555, 2.891, 5.609], [1.813, 1.209, 11.258], [9.461, 0.794, 8.455], [3.743, 1.508, 8.581], [9.966, 0.881, 6.926], [5.314, 4.572, 11.827], [0.534, 10.145, 6.613], [2.902, 4.169, 5.757], [2.411, 9.718, 8.352], [5.939, 6.171, 9.684], [6.595, 4.036, 5.097], [4.347, 3.652, 14.893], [0.008, 2.388, 6.649], [6.218, 0.512, 10.769], [8.74, 9.629, 12.14], [0.736, 1.343, 15.794], [4.858, 9.567, 9.244], [0.559, 6.25, 8.464], [9.084, 4.483, 5.696], [8.495, 8.459, 10.948], [1.488, 8.949, 7.267], [9.994, 7.844, 10.813], [8.576, 0.774, 6.116], [6.12, 1.372, 5.434], [6.996, 5.216, 7.397], [7.029, 0.372, 6.37], [0.272, 6.44, 11.184], [2.605, 8.134, 6.381], [6.599, 0.377, 7.994], [6.583, 7.89, 5.924], [2.005, 8.173, 17.216], [3.025, 8.127, 19.251], [6.612, 4.846, 23.141], [1.693, -0.402, 21.335], [4.467, 3.006, 19.048], [2.804, 8.344, 21.617], [7.761, 3.165, 18.001], [9.47, 3.096, 21.137], [5.599, 4.766, 19.123], [1.942, 1.414, 17.321], [3.216, 5.817, 13.915], [9.496, 2.965, 18.987], [4.169, 1.348, 23.106], [4.39, 6.583, 19.036], [0.217, -0.406, 22.722], [4.223, -0.402, 21.141], [9.418, 1.347, 23.097], [2.807, 1.347, 21.626], [8.054, 4.845, 21.613], [9.416, 4.85, 23.093], [6.613, 8.34, 23.142], [5.613, 10.127, 17.362], [1.36, 1.346, 23.149], [5.468, -0.408, 22.726], [4.22, 3.094, 21.142], [0.549, 6.384, 17.552], [5.338, 2.839, 17.2], [6.939, 3.093, 21.334], [7.137, 5.062, 17.742], [5.467, 6.592, 22.72], [3.569, 1.278, 15.94], [5.468, 3.094, 22.727], [8.055, 1.344, 21.619], [8.497, 4.995, 19.413], [0.296, 1.261, 18.634], [1.69, 3.096, 21.336], [2.692, -0.416, 17.725], [5.533, 8.41, 19.245], [9.467, 6.594, 21.13], [6.94, -0.406, 21.332], [3.028, 4.876, 19.526], [8.261, -0.47, 17.424], [6.98, 1.363, 17.354], [0.215, 3.095, 22.725], [6.82, 8.435, 17.674], [2.804, 4.847, 21.62], [1.359, 4.848, 23.143], [9.471, -0.401, 21.134], [0.329, 3.653, 17.36], [4.218, 6.593, 21.136], [6.612, 1.342, 23.146], [4.337, -0.342, 19.017], [5.626, 1.331, 19.188], [8.425, 1.268, 19.493], [9.686, -0.469, 18.987], [8.32, 6.888, 17.49], [8.084, 3.649, 13.658], [2.186, 2.492, 12.101], [0.342, 8.406, 19.228], [0.215, 6.595, 22.717], [4.802, 1.773, 12.774], [1.686, 6.596, 21.325], [4.17, 8.343, 23.092], [8.054, 8.344, 21.612], [9.626, 0.044, 15.639], [5.706, 6.662, 17.488], [6.938, 6.594, 21.324], [1.361, 8.342, 23.142], [9.675, 6.79, 19.107], [9.419, 8.346, 23.087], [4.168, 4.848, 23.097], [3.086, 1.408, 19.456], [2.983, 6.096, 17.416], [4.701, 6.392, 15.402], [4.807, 9.93, 15.295], [6.054, 1.362, 15.428], [1.624, 4.826, 18.096], [9.508, 1.054, 13.767], [8.268, 8.387, 19.471], [0.262, 9.232, 16.798], [2.77, 3.309, 17.687], [0.542, 4.844, 19.546], [8.82, 4.91, 15.908], [3.746, 3.723, 12.867], [8.65, 1.692, 16.225], [6.218, 6.244, 13.804], [7.598, 5.147, 14.44], [7.282, 8.205, 13.566], [8.883, 8.902, 14.857], [9.757, 7.106, 15.705], [3.572, 8.31, 15.982], [7.473, 7.481, 11.63], [6.264, 8.268, 15.63], [6.363, 4.867, 15.874], [9.978, 3.109, 14.996]]}, "run_times": ["melt and quench of 2 cells with the learned potential PET-MAD, 64 runs (167 atoms): 3,317 to 6,830 s each on 4 vCPUs (AMD EPYC).", "r²SCAN relaxation, 128 runs (167 atoms): 148 to 882 s each on 16 vCPUs (AMD EPYC, Intel Xeon).", "HSE06 single point, 4 runs (167 atoms): 535 to 853 s each on 16 vCPUs (AMD EPYC, Intel Xeon)."]}